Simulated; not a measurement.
{"formula": "Au5Zn5Al2", "space_group": "R-3m", "property": "Bader charges", "method": {"name": "r²SCAN, with Bader's analysis of the density", "program": "our DFT code", "known_error": "In our tests on over 100 crystals, our DFT code's and VASP's mean charges of an element differed by 0.01 e in the median, and by about 0.3 e at most, in perchlorates, where our DFT code's match a calculation with all the electrons."}, "notes": ["Sites are numbered by element in the order of the structure's list, and are given only where an element's atoms differ by 0.05 e or more.", "A Bader charge is not an oxidation state: in a salt it's usually smaller, and in an alloy it also counts how the atoms share the space.", "Our own script averages the atoms' charges, and gives any maximum of the density on a bond between two like atoms of a non-metal or metalloid to those atoms.", "Electrons between the atoms, as in an electride, count as an atom's unless the density has a maximum there.", "The values leave out spin–orbit coupling."], "values": {"mean_charges_e": {"Au": -1.23, "Zn": 0.5, "Al": 1.82}, "charges_of_unlike_sites_e": {"Au1": -0.91, "Au2": -1.13, "Au3": -1.48, "Zn1": 0.58, "Zn2": 0.43, "Zn3": 0.52}, "mean_basin_volumes_Å3": {"Au": 23.6, "Zn": 13.0, "Al": 7.2}}, "structure": {"cell": {"a": 4.356, "c": 36.077}, "sites": [["Au", "3a", 0, 0, 0], ["Au", "6c", 0, 0, 0.1433], ["Au", "6c", 0, 0, 0.3877], ["Zn", "3b", 0, 0, 0.5], ["Zn", "6c", 0, 0, 0.2209], ["Zn", "6c", 0, 0, 0.3039], ["Al", "6c", 0, 0, 0.0743]], "relaxed_in": "r²SCAN", "starting_structure": "a calculated one from the Alexandria database"}, "ground_state": {"method": "r²SCAN", "program": "our DFT code", "energy_above_hull_meV_per_atom": 84, "magnetic_order": "none"}, "notes_on_the_results": {"notes": ["The remaining notes are on the crystal's structure and ground state.", "The crystal's relaxation began in space group C2/m with 12 atoms in the primitive cell, and ended within 0.03 Å of the higher symmetry of space group R-3m."]}, "run_times": {"this_property": ["Our DFT code, r²SCAN single point with Bader charges (12 atoms, 512 k-points): 18 s on 16 vCPUs (AMD EPYC)."]}}